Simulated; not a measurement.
{"material": "amorphous SiO₂/largely crystalline HfO₂ with an oxide layer of Al", "family": "dipole layers between amorphous silica and largely crystalline hafnia", "design": {"dopant": "Al", "codopant": null, "share": 50}, "added_cations_1e14_per_cm2": {"Al": 7.26}, "method": "Learned potentials made this structure. NEP89 quenched the two films, and PET-MAD relaxed them, and then, with every mass set to 25 u, melted the middle of the stack at 5000 K, held it at 3200 K for 4.5 ps, cooled it to 1400 K in 9 ps and then to 100 K, and relaxed it. r²SCAN at 500 eV (PAW, Γ point, dipole correction) then relaxed it for up to 12 steps, towards 0.12 eV/Å. Atoms tagged 0 stayed where the potentials put them, and those tagged 2 moved as one body. The undoped stacks' and crystalline oxides' values were calculated beforehand in the DFT code, with the same PAW files. A threshold shift is the vacuum step of a blank, which is the same stack with a layer of HfO₂, less this stack's.", "check_against_measurements": "This method missed its check: for six elements, differences between mean shifts were 0.32 V off, where 0.25 was allowed and predicting no change gives 0.44. That supports a large change's direction, and not its size. The other quantities are unchecked. Measured with Al alone, in other stacks: +40 mV for each 10¹⁴/cm² (Suarez-Segovia et al., IEEE Electron Device Letters), and +0.12 V for 0.56 nm of its oxide (Zheng et al., IEEE Transactions on Electron Devices, 2022).", "limits": "There is no silicon channel, gate metal or fixed charge, and the layer was put at the interface by hand. The potentials have no explicit long-range electrostatics. PET-MAD's energies favour large dipoles more than r²SCAN's do, so it probably exaggerates differences between layers. The slab's free faces can set its gap. The melt's height is fixed by an assumed volume for each oxide, which the added thickness mostly repeats.", "note": "This is one small glass. Its step scatters from glass to glass by 0.6 to 1.2 V, depending on the layer, so only the mean of many is a prediction. A state's shares are as the DFT code divides it among the atoms, and another division would give other shares.", "zero_of_the_shifts": "The blank only adds HfO₂ to HfO₂, which should shift nothing, yet its vacuum step lies 0.26 ± 0.05 V from that of the stack with no layer, for an unknown cause. So the zero of these shifts is unsure by about that much, and those from the blank were mostly more negative than the measured ones.", "threshold_shift_of_all_cells_V": {"mean": 0.183, "standard_error": 0.08, "cells": 128, "mean_from_the_stack_with_no_layer": 0.448}, "r2SCAN": {"vacuum_step_hafnia_less_silica_eV": -1.052, "slab_gap_eV": 3.359, "highest_filled_state_shares": {"Si": 0.01, "O": 0.96, "Hf": 0.01, "Al": 0.02}, "lowest_empty_state_shares": {"Si": 0.47, "O": 0.53, "Hf": 0.0, "Al": 0.0}, "threshold_shift_V": -0.727, "largest_force_left_eV_per_angstrom": 0.056, "dopants": {"Al": {"effective_coordination_number": 4.43, "oxygen_bond_angstrom": 1.824, "share_of_its_oxygens_on_Si": 0.34, "share_of_its_oxygens_on_Hf": 0.72}}, "Si_O_Si_bridges": 40, "oxygens_on_one_Si": 15, "O_O_bonds": 0}, "structure_from_the_learned_potentials": {"cell_angstrom": [10.5, 10.5, 29.0], "elements": "Si O O Si O O O O O O O O O O Si O O O O Si O Si O Si O O O Si O O Si O Si Si O O O O O Si O O Si Si Si Si Si O O O O O O Si Si O O O Si Si Si Si O O O O O O Si Si O O O O O Hf O O Hf Hf O O O Hf Hf O Hf O Hf O O Hf O O O O O O O O O O Hf Hf O Hf O Hf Hf Hf O O Hf O O O O O O O O Hf O O O O O O Hf O O Hf O Hf Hf O Hf O Hf Hf Hf O O O O Al Al Al O O O Al O Al O O O Al Al O Al O O O", "tags": "01100000110010110111111101010010011001101110101111100110110000110000011012222112121222122211122222122121112111112111221112112121122211112221212211111111111111111111", "positions_angstrom": [[5.218, 5.362, 8.241], [2.98, 6.617, 10.565], [10.359, 3.023, 9.604], [4.324, 3.213, 6.352], [1.137, 1.319, 6.168], [6.629, 0.207, 6.37], [0.399, 10.289, 8.322], [4.559, 6.758, 7.682], [2.962, 1.881, 12.326], [1.424, 10.24, 12.143], [2.836, 3.386, 5.71], [2.194, 7.564, 6.898], [0.92, 8.096, 10.093], [7.838, 1.337, 8.487], [1.52, 2.668, 9.585], [8.234, 4.031, 9.547], [4.456, 1.588, 6.48], [9.251, 9.349, 10.302], [9.956, 8.821, 13.203], [0.198, 2.589, 14.726], [5.306, 5.609, 9.803], [4.535, 9.61, 9.687], [3.902, 10.437, 10.901], [6.316, 2.494, 12.229], [0.028, 6.51, 5.749], [0.035, 0.936, 14.658], [10.154, 7.907, 7.903], [1.347, 6.663, 10.732], [5.563, 3.87, 5.476], [4.366, 4.037, 7.774], [2.509, 0.613, 11.422], [4.326, 9.26, 6.529], [7.028, 4.199, 6.178], [9.798, 4.586, 9.248], [0.921, 6.264, 12.266], [3.38, 8.829, 8.894], [7.637, 2.713, 6.386], [8.821, 7.156, 11.793], [5.038, 3.16, 11.466], [1.472, 2.885, 6.446], [5.125, 6.452, 12.193], [5.114, 9.501, 14.025], [8.851, 8.759, 11.856], [0.607, 7.782, 6.579], [3.438, 3.314, 11.756], [0.201, 0.11, 6.7], [6.492, 10.172, 13.492], [6.928, 3.509, 13.273], [0.832, 3.152, 16.115], [5.962, 1.072, 12.852], [5.288, 8.28, 10.285], [1.792, 2.91, 8.038], [9.182, 0.542, 6.389], [4.64, 6.801, 10.737], [8.06, 2.442, 9.658], [9.522, 5.233, 7.799], [7.427, 2.038, 11.024], [1.77, 1.18, 10.067], [10.381, 8.952, 9.135], [7.81, 1.194, 6.886], [5.103, 0.162, 6.922], [3.623, 8.076, 7.468], [0.398, 5.532, 9.914], [7.435, 9.447, 12.329], [5.194, 0.178, 8.53], [0.514, 9.245, 5.865], [6.644, 5.122, 7.473], [0.252, 3.848, 5.973], [9.777, 5.136, 6.212], [3.647, 9.019, 14.65], [2.513, 3.624, 10.426], [8.309, 4.967, 5.49], [0.278, 4.447, 19.922], [5.525, 8.478, 21.7], [5.526, 5.758, 21.515], [2.028, 7.013, 23.097], [2.027, 5.759, 21.515], [9.952, 5.081, 17.588], [7.418, 8.733, 17.902], [5.523, 1.758, 23.088], [3.918, 8.528, 16.19], [3.773, 0.464, 23.453], [3.836, 10.153, 19.817], [7.274, 9.595, 21.986], [0.275, 4.35, 22.003], [2.022, 3.233, 21.706], [1.017, 5.805, 16.351], [7.271, 2.905, 23.523], [9.022, 1.758, 23.091], [9.024, 3.236, 21.71], [2.015, 9.436, 18.192], [4.163, 6.062, 13.891], [3.495, 6.989, 19.192], [7.274, 8.159, 23.519], [2.018, 0.509, 21.502], [9.029, 5.764, 21.521], [9.021, 0.511, 21.502], [2.027, 8.48, 21.699], [5.624, 9.985, 17.849], [0.272, 2.904, 23.524], [5.523, 0.507, 21.501], [2.525, 5.367, 15.008], [3.774, 4.348, 21.995], [1.885, 0.518, 19.404], [9.032, 7.78, 18.715], [5.316, 5.878, 19.371], [3.776, 8.161, 23.518], [3.977, 8.692, 18.098], [6.798, 3.39, 17.818], [9.365, 5.902, 19.327], [7.352, 9.919, 19.856], [3.649, 4.552, 19.945], [5.526, 7.011, 23.098], [0.146, 9.756, 19.774], [5.871, 7.575, 18.592], [4.956, 2.369, 18.546], [7.271, 0.463, 23.458], [3.778, 5.716, 23.47], [0.237, 1.755, 19.574], [0.751, 7.583, 16.939], [2.129, 4.807, 17.981], [3.776, 9.596, 21.982], [7.318, 4.991, 19.48], [7.526, 10.461, 14.699], [7.276, 5.716, 23.476], [5.534, 6.231, 15.153], [9.026, 8.482, 21.708], [8.716, 10.339, 17.539], [8.948, 0.866, 19.323], [5.525, 3.232, 21.704], [0.283, 5.717, 23.478], [2.021, 1.758, 23.09], [9.054, 2.86, 14.868], [5.669, 0.723, 19.403], [8.427, 1.135, 15.955], [8.21, 5.872, 14.13], [0.276, 9.598, 21.984], [0.27, 0.463, 23.459], [9.028, 7.014, 23.104], [0.461, 3.264, 18.155], [7.274, 4.35, 22.0], [9.106, 2.392, 17.741], [3.772, 2.905, 23.519], [0.28, 8.161, 23.517], [7.64, 7.796, 16.266], [7.188, 6.325, 15.546], [1.466, 5.003, 13.549], [9.656, 6.73, 13.306], [0.153, 5.902, 14.532], [5.079, 4.652, 17.828], [2.352, 9.971, 14.644], [2.136, 5.819, 19.607], [2.361, 2.248, 18.403], [3.609, 3.587, 18.38], [7.283, 2.022, 19.463], [0.716, 6.913, 19.531], [0.741, 3.393, 13.461], [7.909, 4.155, 14.547], [0.832, 10.041, 13.76], [7.386, 4.634, 16.221], [0.446, 8.364, 18.519], [3.118, 4.529, 12.756], [3.23, 7.747, 13.753], [6.778, 2.006, 16.442]]}, "structure_after_r2SCAN": {"cell_angstrom": [10.5, 10.5, 29.0], "elements": "Si O O Si O O O O O O O O O O Si O O O O Si O Si O Si O O O Si O O Si O Si Si O O O O O Si O O Si Si Si Si Si O O O O O O Si Si O O O Si Si Si Si O O O O O O Si Si O O O O O Hf O O Hf Hf O O O Hf Hf O Hf O Hf O O Hf O O O O O O O O O O Hf Hf O Hf O Hf Hf Hf O O Hf O O O O O O O O Hf O O O O O O Hf O O Hf O Hf Hf O Hf O Hf Hf Hf O O O O Al Al Al O O O Al O Al O O O Al Al O Al O O O", "tags": "01100000110010110111111101010010011001101110101111100110110000110000011012222112121222122211122222122121112111112111221112112121122211112221212211111111111111111111", "positions_angstrom": [[5.218, 5.362, 8.241], [3.052, 6.641, 10.522], [10.395, 3.042, 9.627], [4.324, 3.213, 6.352], [1.137, 1.319, 6.168], [6.629, 0.207, 6.37], [0.399, 10.289, 8.322], [4.559, 6.758, 7.682], [3.031, 1.896, 12.292], [1.46, 10.261, 12.079], [2.836, 3.386, 5.71], [2.194, 7.564, 6.898], [0.959, 8.118, 10.062], [7.838, 1.337, 8.487], [1.56, 2.686, 9.587], [8.278, 4.043, 9.554], [4.456, 1.588, 6.48], [9.279, 9.389, 10.282], [10.035, 8.812, 13.151], [0.352, 2.634, 14.537], [5.344, 5.594, 9.796], [4.555, 9.604, 9.668], [3.949, 10.416, 10.904], [6.397, 2.499, 12.18], [0.028, 6.51, 5.749], [0.149, 0.976, 14.505], [10.154, 7.907, 7.903], [1.421, 6.687, 10.667], [5.563, 3.87, 5.476], [4.366, 4.037, 7.774], [2.57, 0.628, 11.391], [4.326, 9.26, 6.529], [7.028, 4.199, 6.178], [9.832, 4.607, 9.248], [1.014, 6.297, 12.204], [3.38, 8.829, 8.894], [7.637, 2.713, 6.386], [8.953, 7.17, 11.681], [5.117, 3.113, 11.374], [1.472, 2.885, 6.446], [5.257, 6.483, 12.142], [5.219, 9.521, 13.971], [8.916, 8.763, 11.815], [0.607, 7.782, 6.579], [3.531, 3.316, 11.702], [0.201, 0.11, 6.7], [6.594, 10.189, 13.45], [6.959, 3.549, 13.22], [1.034, 3.144, 15.912], [6.056, 1.088, 12.826], [5.342, 8.282, 10.224], [1.792, 2.91, 8.038], [9.182, 0.542, 6.389], [4.711, 6.813, 10.705], [8.144, 2.445, 9.646], [9.522, 5.233, 7.799], [7.543, 2.044, 11.027], [1.842, 1.196, 10.036], [10.381, 8.952, 9.135], [7.81, 1.194, 6.886], [5.103, 0.162, 6.922], [3.623, 8.076, 7.468], [0.474, 5.548, 9.857], [7.5, 9.428, 12.291], [5.194, 0.178, 8.53], [0.514, 9.245, 5.865], [6.644, 5.122, 7.473], [0.252, 3.848, 5.973], [9.777, 5.136, 6.212], [3.748, 9.024, 14.546], [2.575, 3.641, 10.399], [8.309, 4.967, 5.49], [0.596, 4.548, 19.71], [5.816, 8.568, 21.486], [5.817, 5.849, 21.301], [2.319, 7.104, 22.883], [2.318, 5.85, 21.301], [10.194, 5.149, 17.406], [7.698, 8.796, 17.692], [5.814, 1.848, 22.875], [4.044, 8.51, 16.069], [4.064, 0.555, 23.239], [4.123, 10.236, 19.611], [7.565, 9.686, 21.772], [0.566, 4.441, 21.789], [2.313, 3.324, 21.493], [1.194, 5.976, 16.224], [7.562, 2.996, 23.309], [9.312, 1.848, 22.877], [9.315, 3.327, 21.496], [2.299, 9.492, 18.031], [4.328, 6.086, 13.84], [3.781, 7.049, 19.021], [7.564, 8.25, 23.305], [2.309, 0.6, 21.288], [9.319, 5.855, 21.308], [9.312, 0.602, 21.288], [2.317, 8.57, 21.485], [5.9, 10.038, 17.635], [0.563, 2.995, 23.31], [5.814, 0.598, 21.287], [2.676, 5.419, 14.905], [4.065, 4.438, 21.782], [2.17, 0.604, 19.192], [9.283, 7.853, 18.562], [5.595, 5.945, 19.167], [4.067, 8.252, 23.304], [4.26, 8.75, 17.948], [7.063, 3.452, 17.653], [9.633, 5.984, 19.14], [7.634, 9.992, 19.644], [3.915, 4.613, 19.729], [5.816, 7.102, 22.884], [0.419, 9.849, 19.564], [6.16, 7.634, 18.395], [5.224, 2.438, 18.369], [7.562, 0.554, 23.244], [4.069, 5.807, 23.256], [0.522, 1.837, 19.356], [0.887, 7.786, 16.688], [2.385, 4.895, 17.761], [4.066, 9.687, 21.768], [7.601, 5.045, 19.3], [7.664, 10.474, 14.626], [7.566, 5.807, 23.262], [5.705, 6.333, 15.09], [9.316, 8.573, 21.494], [8.992, 10.404, 17.344], [9.226, 0.946, 19.124], [5.816, 3.323, 21.49], [0.574, 5.808, 23.265], [2.312, 1.848, 22.876], [9.218, 2.922, 14.668], [5.951, 0.785, 19.191], [8.645, 1.187, 15.78], [8.345, 5.895, 13.94], [0.567, 9.689, 21.77], [0.561, 0.554, 23.245], [9.318, 7.105, 22.89], [0.732, 3.329, 17.935], [7.565, 4.441, 21.787], [9.35, 2.468, 17.554], [4.063, 2.996, 23.305], [0.57, 8.251, 23.304], [7.934, 7.83, 16.075], [7.378, 6.385, 15.381], [1.616, 5.048, 13.462], [9.808, 6.752, 13.191], [0.283, 5.926, 14.448], [5.349, 4.725, 17.629], [2.44, 9.961, 14.552], [2.402, 5.874, 19.401], [2.642, 2.33, 18.184], [3.886, 3.663, 18.16], [7.554, 2.087, 19.282], [1.008, 6.995, 19.274], [0.878, 3.45, 13.275], [8.048, 4.196, 14.398], [0.909, 10.024, 13.692], [7.622, 4.716, 16.07], [0.702, 8.47, 18.319], [3.276, 4.556, 12.687], [3.354, 7.756, 13.634], [7.013, 2.084, 16.273]]}, "run_times": ["melt and quench of 2 cells with the learned potential PET-MAD, 64 runs (164 atoms): 2,243 to 5,578 s each on 4 vCPUs (AMD EPYC, Intel Xeon).", "r²SCAN relaxation, 128 runs (164 atoms): 92 to 671 s each on 16 vCPUs (AMD EPYC, Intel Xeon).", "HSE06 single point, 4 runs (164 atoms): 344 to 856 s each on 16 vCPUs (AMD EPYC, Intel Xeon)."]}